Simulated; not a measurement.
{"series": "On surfaces of ZrF₄, a metal atom takes 1 OCH₃ in exchange for the surface's halide", "what_changes": "the face or the site", "about": "These values are gathered from the members' own records, and the series may have further members that aren't given here. A pair of members is compared in the methods that have both. The methods disagree on it if two put it in opposite orders, each by more than any stated margin, and it's otherwise too close to tell if one is within that margin. Signs are counted likewise. A percentage is null where the mean size is within the margin. Agreement between methods doesn't show that they're right.", "quantities": [{"quantity": "the energy to take up the last ligand from its acid, in eV", "methods_and_checks": ["A model of a step in thermal atomic layer etching. Materials and reagents are varied systematically, so this pair needn't be a known or workable etch. Each value is the energy of its equation's right side less the left, so a large positive one is a very unfavourable step. What isn't in square brackets is a gas. Each gas is the one written molecule, though some would condense or form dimers, as those of Al and Ga do strongly. Plane-wave PAW DFT, with no zero-point terms. Learned potentials proposed the structures, r²SCAN+rVV10 converged them, and any other method is a single point on those. RPBE has no dispersion term, so can put a state that dispersion binds, as it does a large adsorbed molecule, far too high. This sort missed our check against the temperatures at which chlorosilanes and TiCl₄ begin to etch fluoride powders, which tests only an order. Over 17 cases, the energy of an atom's whole removal from one flat face in r²SCAN+rVV10 put 28 of 38 like pairs (74%) in the measured order, where the mark was 75% and chance gives 50%. Those cases rest on seven slabs, and no other ligand or sort of surface was tested. With two or more ligands on the atom, one search alone can miss a far lower form. "], "members": [{"member": "amorphous ZrF₄", "note": "[surface] + CH₃OH → [Zr with 1 OCH₃] + HF. Its own record lists a doubt.", "r²SCAN+rVV10": 0.03, "HSE06-D3(BJ)": -0.02, "rev-vdW-DF2": 0.01, "RPBE": 0.15, "ωB97M-V": 0.02}, {"member": "β-ZrF₄(-111)", "note": "[surface] + CH₃OH → [Zr with 1 OCH₃] + HF.", "r²SCAN+rVV10": 0.09, "HSE06-D3(BJ)": 0.05, "rev-vdW-DF2": 0.06, "RPBE": 0.2, "ωB97M-V": 0.08}, {"member": "β-ZrF₄(100)", "note": "[surface] + CH₃OH → [Zr with 1 OCH₃] + HF.", "r²SCAN+rVV10": -0.05, "HSE06-D3(BJ)": -0.1, "rev-vdW-DF2": -0.08, "RPBE": 0.14, "ωB97M-V": -0.06}, {"member": "β-ZrF₄(100) with one added ZrF₄ unit", "note": "[surface] + CH₃OH → [Zr with 1 OCH₃] + HF. It starts from a rebuilt surface, 0.06 eV below the prepared one in r²SCAN+rVV10, in which the Zr atom has 6 F as neighbours. HSE06-D3(BJ), rev-vdW-DF2 and above all RPBE put the prepared surface below the rebuilt one, which shifts their values wherever only one side is rebuilt.", "r²SCAN+rVV10": 0.1, "HSE06-D3(BJ)": -0.08, "rev-vdW-DF2": -0.08, "ωB97M-V": 0.1}]}, {"quantity": "the energy for the atom to leave with its ligands, in eV", "methods_and_checks": ["A model of a step in thermal atomic layer etching. Materials and reagents are varied systematically, so this pair needn't be a known or workable etch. Each value is the energy of its equation's right side less the left, so a large positive one is a very unfavourable step. What isn't in square brackets is a gas. Each gas is the one written molecule, though some would condense or form dimers, as those of Al and Ga do strongly. Plane-wave PAW DFT, with no zero-point terms. Learned potentials proposed the structures, r²SCAN+rVV10 converged them, and any other method is a single point on those. RPBE has no dispersion term, so can put a state that dispersion binds, as it does a large adsorbed molecule, far too high. This sort missed our check against the temperatures at which chlorosilanes and TiCl₄ begin to etch fluoride powders, which tests only an order. Over 17 cases, the energy of an atom's whole removal from one flat face in r²SCAN+rVV10 put 28 of 38 like pairs (74%) in the measured order, where the mark was 75% and chance gives 50%. Those cases rest on seven slabs, and no other ligand or sort of surface was tested. With two or more ligands on the atom, one search alone can miss a far lower form. "], "members": [{"member": "amorphous ZrF₄", "note": "[Zr with 1 OCH₃] → [vacancy] + ZrF₃(OCH₃). Its own record lists a doubt.", "r²SCAN+rVV10": 3.32, "HSE06-D3(BJ)": 3.08, "rev-vdW-DF2": 2.72, "ωB97M-V": 3.31}, {"member": "β-ZrF₄(-111)", "note": "[Zr with 1 OCH₃] → [vacancy] + ZrF₃(OCH₃).", "r²SCAN+rVV10": 3.03, "HSE06-D3(BJ)": 2.69, "rev-vdW-DF2": 2.3, "RPBE": 0.74, "ωB97M-V": 3.01}, {"member": "β-ZrF₄(100)", "note": "[Zr with 1 OCH₃] → [vacancy] + ZrF₃(OCH₃).", "r²SCAN+rVV10": 3.87, "HSE06-D3(BJ)": 3.52, "rev-vdW-DF2": 2.98, "RPBE": 0.92, "ωB97M-V": 3.9}, {"member": "β-ZrF₄(100) with one added ZrF₄ unit", "note": "[Zr with 1 OCH₃] → [vacancy] + ZrF₃(OCH₃). It starts from a rebuilt surface, 0.06 eV below the prepared one in r²SCAN+rVV10, in which the Zr atom has 6 F as neighbours. HSE06-D3(BJ), rev-vdW-DF2 and above all RPBE put the prepared surface below the rebuilt one, which shifts their values wherever only one side is rebuilt.", "r²SCAN+rVV10": 2.38, "HSE06-D3(BJ)": 1.94, "rev-vdW-DF2": 1.64, "RPBE": -0.27, "ωB97M-V": 2.37}]}, {"quantity": "the energy of the whole removal from this site, in eV", "methods_and_checks": ["A model of a step in thermal atomic layer etching. Materials and reagents are varied systematically, so this pair needn't be a known or workable etch. Each value is the energy of its equation's right side less the left, so a large positive one is a very unfavourable step. What isn't in square brackets is a gas. Each gas is the one written molecule, though some would condense or form dimers, as those of Al and Ga do strongly. Plane-wave PAW DFT, with no zero-point terms. Learned potentials proposed the structures, r²SCAN+rVV10 converged them, and any other method is a single point on those. RPBE has no dispersion term, so can put a state that dispersion binds, as it does a large adsorbed molecule, far too high. This sort missed our check against the temperatures at which chlorosilanes and TiCl₄ begin to etch fluoride powders, which tests only an order. Over 17 cases, the energy of an atom's whole removal from one flat face in r²SCAN+rVV10 put 28 of 38 like pairs (74%) in the measured order, where the mark was 75% and chance gives 50%. Those cases rest on seven slabs, and no other ligand or sort of surface was tested. With two or more ligands on the atom, one search alone can miss a far lower form. "], "members": [{"member": "amorphous ZrF₄", "note": "[surface] + CH₃OH → [vacancy] + ZrF₃(OCH₃) + HF. Its own record lists a doubt.", "r²SCAN+rVV10": 3.35, "HSE06-D3(BJ)": 3.05, "rev-vdW-DF2": 2.73, "ωB97M-V": 3.33}, {"member": "β-ZrF₄(-111)", "note": "[surface] + CH₃OH → [vacancy] + ZrF₃(OCH₃) + HF.", "r²SCAN+rVV10": 3.12, "HSE06-D3(BJ)": 2.74, "rev-vdW-DF2": 2.37, "RPBE": 0.94, "ωB97M-V": 3.09}, {"member": "β-ZrF₄(100)", "note": "[surface] + CH₃OH → [vacancy] + ZrF₃(OCH₃) + HF.", "r²SCAN+rVV10": 3.83, "HSE06-D3(BJ)": 3.42, "rev-vdW-DF2": 2.91, "ωB97M-V": 3.84}, {"member": "β-ZrF₄(100) with one added ZrF₄ unit", "note": "[surface] + CH₃OH → [vacancy] + ZrF₃(OCH₃) + HF. It starts from a rebuilt surface, 0.06 eV below the prepared one in r²SCAN+rVV10, in which the Zr atom has 6 F as neighbours. HSE06-D3(BJ), rev-vdW-DF2 and above all RPBE put the prepared surface below the rebuilt one, which shifts their values wherever only one side is rebuilt.", "r²SCAN+rVV10": 2.48, "HSE06-D3(BJ)": 1.86, "rev-vdW-DF2": 1.55, "ωB97M-V": 2.47}]}, {"quantity": "the energy to take up the last ligand from another reagent, in eV", "methods_and_checks": ["A model of a step in thermal atomic layer etching. Materials and reagents are varied systematically, so this pair needn't be a known or workable etch. Each value is the energy of its equation's right side less the left, so a large positive one is a very unfavourable step. What isn't in square brackets is a gas. Each gas is the one written molecule, though some would condense or form dimers, as those of Al and Ga do strongly. Plane-wave PAW DFT, with no zero-point terms. Learned potentials proposed the structures, r²SCAN+rVV10 converged them, and any other method is a single point on those. RPBE has no dispersion term, so can put a state that dispersion binds, as it does a large adsorbed molecule, far too high. This sort missed our check against the temperatures at which chlorosilanes and TiCl₄ begin to etch fluoride powders, which tests only an order. Over 17 cases, the energy of an atom's whole removal from one flat face in r²SCAN+rVV10 put 28 of 38 like pairs (74%) in the measured order, where the mark was 75% and chance gives 50%. Those cases rest on seven slabs, and no other ligand or sort of surface was tested. With two or more ligands on the atom, one search alone can miss a far lower form. "], "members": [{"member": "amorphous ZrF₄", "note": "[surface] + Si(CH₃)₃(OCH₃) → [Zr with 1 OCH₃] + SiF(CH₃)₃. Its own record lists a doubt.", "r²SCAN+rVV10": -0.51, "HSE06-D3(BJ)": -0.53, "rev-vdW-DF2": -0.49, "RPBE": -0.47, "ωB97M-V": -0.5}, {"member": "β-ZrF₄(-111)", "note": "[surface] + Si(CH₃)₃(OCH₃) → [Zr with 1 OCH₃] + SiF(CH₃)₃.", "HSE06-D3(BJ)": -0.46, "rev-vdW-DF2": -0.44, "RPBE": -0.42, "ωB97M-V": -0.43}, {"member": "β-ZrF₄(100)", "note": "[surface] + Si(CH₃)₃(OCH₃) → [Zr with 1 OCH₃] + SiF(CH₃)₃.", "HSE06-D3(BJ)": -0.61, "rev-vdW-DF2": -0.58, "RPBE": -0.47, "ωB97M-V": -0.58}, {"member": "β-ZrF₄(100) with one added ZrF₄ unit", "note": "[surface] + Si(CH₃)₃(OCH₃) → [Zr with 1 OCH₃] + SiF(CH₃)₃. It starts from a rebuilt surface, 0.06 eV below the prepared one in r²SCAN+rVV10, in which the Zr atom has 6 F as neighbours. HSE06-D3(BJ), rev-vdW-DF2 and above all RPBE put the prepared surface below the rebuilt one, which shifts their values wherever only one side is rebuilt.", "RPBE": -0.8, "ωB97M-V": -0.41}]}, {"quantity": "the energy of the whole removal from this site by that reagent, in eV", "methods_and_checks": ["A model of a step in thermal atomic layer etching. Materials and reagents are varied systematically, so this pair needn't be a known or workable etch. Each value is the energy of its equation's right side less the left, so a large positive one is a very unfavourable step. What isn't in square brackets is a gas. Each gas is the one written molecule, though some would condense or form dimers, as those of Al and Ga do strongly. Plane-wave PAW DFT, with no zero-point terms. Learned potentials proposed the structures, r²SCAN+rVV10 converged them, and any other method is a single point on those. RPBE has no dispersion term, so can put a state that dispersion binds, as it does a large adsorbed molecule, far too high. This sort missed our check against the temperatures at which chlorosilanes and TiCl₄ begin to etch fluoride powders, which tests only an order. Over 17 cases, the energy of an atom's whole removal from one flat face in r²SCAN+rVV10 put 28 of 38 like pairs (74%) in the measured order, where the mark was 75% and chance gives 50%. Those cases rest on seven slabs, and no other ligand or sort of surface was tested. With two or more ligands on the atom, one search alone can miss a far lower form. "], "members": [{"member": "amorphous ZrF₄", "note": "[surface] + Si(CH₃)₃(OCH₃) → [vacancy] + ZrF₃(OCH₃) + SiF(CH₃)₃. Its own record lists a doubt.", "r²SCAN+rVV10": 2.8, "HSE06-D3(BJ)": 2.55, "rev-vdW-DF2": 2.23, "ωB97M-V": 2.81}, {"member": "β-ZrF₄(-111)", "note": "[surface] + Si(CH₃)₃(OCH₃) → [vacancy] + ZrF₃(OCH₃) + SiF(CH₃)₃.", "r²SCAN+rVV10": 2.58, "HSE06-D3(BJ)": 2.23, "rev-vdW-DF2": 1.86, "RPBE": 0.33, "ωB97M-V": 2.58}, {"member": "β-ZrF₄(100)", "note": "[surface] + Si(CH₃)₃(OCH₃) → [vacancy] + ZrF₃(OCH₃) + SiF(CH₃)₃.", "r²SCAN+rVV10": 3.28, "HSE06-D3(BJ)": 2.91, "rev-vdW-DF2": 2.4, "ωB97M-V": 3.33}, {"member": "β-ZrF₄(100) with one added ZrF₄ unit", "note": "[surface] + Si(CH₃)₃(OCH₃) → [vacancy] + ZrF₃(OCH₃) + SiF(CH₃)₃. It starts from a rebuilt surface, 0.06 eV below the prepared one in r²SCAN+rVV10, in which the Zr atom has 6 F as neighbours. HSE06-D3(BJ), rev-vdW-DF2 and above all RPBE put the prepared surface below the rebuilt one, which shifts their values wherever only one side is rebuilt.", "r²SCAN+rVV10": 1.93, "HSE06-D3(BJ)": 1.35, "ωB97M-V": 1.95}]}]}